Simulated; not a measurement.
{"formula": "Nb3Te4Se2", "space_group": "P3m1", "property": "magnetic ground state among collinear orders", "method": {"name": "r²SCAN+rVV10", "program": "dft", "known_error": "On metals with no moment on V to Ni or in an f shell in our tests, it told rightly whether a magnet has a net moment or is an antiferromagnet in 4 of 7, gave moments to 7 of 18 that have no magnetic order, and made weak magnets' moments several times too large. Its competing phases and elements may have used any of our builds. Put on one zero, their energies agreed within 0.13 meV per atom in nine of ten, but about one magnetic run in fifty ended in another state."}, "notes": ["The moments are spins alone, and a site's is that within a sphere whose radius is about 0.4 of its atom's shortest bond.", "A label such as Nb1 counts that element's sites, in the structure's order.", "The values with spin–orbit coupling rest on a further run, with no atom moved and the spins started along c. All the others leave it out.", "r²SCAN+rVV10 can give a metal moments that are too large, or that the real one lacks, and can choose the wrong order."], "caution": "Some of these results are doubtful; see the notes after them.", "values": {"magnetic_order": "antiferromagnetic", "kind_of_order_is_decided_in_this_method": false, "net_moment_μB_per_formula_unit": 0.0, "site_moments_μB": {"Nb1": [0.58, -0.58], "Nb2": [0.55, -0.55], "Nb3": [0.57, -0.57]}, "with_spin_orbit": {"sizes_of_spin_moments_μB": {"Nb": 0.52}}, "without_it_on_the_same_k_points": {"sizes_of_spin_moments_μB": {"Nb": 0.52}}, "list_of_orders": [{"order": "the ground state's order (spins opposed in none of the Nb2–Nb3 pairs at 7.07 Å, all of the Nb1–Nb2 pairs at 7.39 Å and none of the Nb1–Nb3 pairs at 7.39 Å)", "energy_meV_per_magnetic_atom": -1.0}, {"order": "parallel spins", "energy_meV_per_magnetic_atom": 0}, {"order": "spins opposed in all of the Nb2–Nb3 pairs at 7.07 Å, none of the Nb1–Nb2 pairs at 7.39 Å and none of the Nb1–Nb3 pairs at 7.39 Å", "energy_meV_per_magnetic_atom": 0.7}]}, "structure": {"cell": {"a": 3.614, "c": 21.232}, "sites": [["Nb", "1a", 0, 0, 0], ["Nb", "1a", 0, 0, 0.3475], ["Nb", "1b", "1/3", "2/3", 0.6655], ["Te", "1a", 0, 0, 0.578], ["Te", "1a", 0, 0, 0.7529], ["Te", "1b", "1/3", "2/3", 0.0876], ["Te", "1b", "1/3", "2/3", 0.9126], ["Se", "1b", "1/3", "2/3", 0.2709], ["Se", "1b", "1/3", "2/3", 0.4241]], "relaxed_in": "r²SCAN+rVV10", "starting_structure": "a calculated one from the Alexandria database"}, "ground_state": {"method": "r²SCAN+rVV10", "program": "dft", "energy_above_hull_meV_per_atom": 42}, "notes_on_the_results": {"notes": ["By their coarse meshes of k-points, the list's energies can be several meV off.", "The magnetic order is undecided, since the lowest states are too close to rank with confidence. One of them has a net moment of 2.6 μB per formula unit, and the values are for another. Spins are parallel out to 7.23 Å, and opposed in all of the Nb1–Nb2 pairs at 7.38 Å and in none of the Nb1–Nb3 pairs at 7.40 Å. The spins form (001) layers 6.8 to 7.4 Å apart, three up and three down.", "This is the lowest state found from 18 collinear starts. The list's distances and energies, per Nb, are from rougher runs with fewer k-points, on the structure relaxed from parallel spins. With the two compared states relaxed and with the full k-points, this state lies 0.6 meV per Nb below parallel spins. The list leaves out further states, from +0.8 up."]}}